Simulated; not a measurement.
{"formula": "La8GaBi5", "space_group": "I-4", "property": "electric field gradients and quadrupole couplings", "method": {"name": "r²SCAN+rVV10", "program": "dft", "known_error": "In our tests on 74 crystals, none a known magnet or with a U, 83 quadrupole couplings lay typically 10% from the measured ones, but small ones can be far off, and in four salts with nearly degenerate d orbitals Fe's Mössbauer splittings were mostly 1.6 to 3 times too large."}, "notes": ["The gradients are for atoms at rest. Vzz is the tensor's principal value of largest size. A coupling is the size of eQVzz/h, for the isotope's tabulated quadrupole moment Q (Stone, IAEA, INDC(NDS)-0833, 2021, and for Bi arXiv:2503.19488). A site's number counts its element's sites in the structure's order. The gradients are calculated with harder PAW data than usual, which can change the gradients at elements other than Bi by about a tenth.", "Spin–orbit coupling is left out, which can move the gradients at and beside Bi. In our tests it moved some heavy elements' by next to nothing, and Bi's in Bi₂Se₃ by over half.", "The gradients are those of the magnetic state, whose order, uneven filling of the orbitals or slight distortion can give a site a gradient or an asymmetry that the structure's symmetry forbids. Where it makes a site's atoms differ, the largest is given. An NQR line leaves out the hyperfine field of that order, which would split it."], "caution": "Some of these results are doubtful; see the notes after them.", "structure": {"cell": {"a": 9.748, "c": 9.875}, "sites": [["La", "8g", 0.0699, 0.1773, 0.2974], ["La", "8g", 0.0708, 0.3052, 0.9483], ["Ga", "2a", 0, 0, 0], ["Bi", "2c", 0, 0.5, 0.25], ["Bi", "8g", 0.1193, 0.2518, 0.6221]], "relaxed_in": "r²SCAN+rVV10", "starting_structure": "a calculated one from the Alexandria database"}, "values": {"sites": {"La1": {"Vzz_1e21_V_per_m2": -5.31, "asymmetry": 0.62, "isotope": "139La", "quadrupole_coupling_size_MHz": 26.4, "highest_NQR_line_MHz": 5.43}, "La2": {"Vzz_1e21_V_per_m2": -4.72, "asymmetry": 0.96, "isotope": "139La", "quadrupole_coupling_size_MHz": 23.5, "highest_NQR_line_MHz": 4.54}, "Ga": {"Vzz_1e21_V_per_m2": 1.69, "asymmetry": 0.0, "isotope": "69Ga", "quadrupole_coupling_size_MHz": 6.98, "highest_NQR_line_MHz": 3.49}, "Bi1": {"Vzz_1e21_V_per_m2": 18.0, "asymmetry": 0.0, "Vzz_axis": "along c", "isotope": "209Bi", "quadrupole_coupling_size_MHz": 184, "highest_NQR_line_MHz": 30.7}, "Bi2": {"Vzz_1e21_V_per_m2": 15.0, "asymmetry": 0.58, "Vzz_axis": "at 81° to its shortest bond (to La)", "isotope": "209Bi", "quadrupole_coupling_size_MHz": 153, "highest_NQR_line_MHz": 24.9}}}, "ground_state": {"method": "r²SCAN+rVV10", "program": "dft", "energy_above_hull_meV_per_atom": 19, "magnetic_order": "ferromagnetic"}, "notes_on_the_results": {"notes": ["By Löwdin's projections, Bi1's p orbital along the axis of Vzz holds 1.26 electrons, and the two across it 1.25 each on average; Bi2's p orbital along the axis of Vzz holds 1.25 electrons, and the two across it 1.26 each on average. These counts move charge from anions to cations, so they compare only between sites with like neighbours, and to about 0.03 electron. In our tests an imbalance of under 0.2 electron followed the gradient poorly.", "At La1, La2 and Ga, a coarser mesh of k-points may change the gradient by up to a quarter, or by 0.04 × 10²¹ V/m² where it is small.", "Where the asymmetry is near 1, Vzz's sign and axis say little.", "The remaining notes are on the crystal's structure and ground state.", "DFT often gives a metal weak moments that the real one lacks, so this one's may not be real."]}, "run_times": {"this_property": ["r²SCAN+rVV10 single point with electric field gradients, 2 runs (14 atoms, spin-polarised, 800 eV cutoff): 4.5 min (192 k-points) and 13 min (500 k-points) on 16 vCPUs (AMD EPYC).", "r²SCAN+rVV10 single point (14 atoms, 192 k-points, spin-polarised): 2.0 min on 16 vCPUs (AMD EPYC).", "Together these used 5.2 vCPU-hours."]}}